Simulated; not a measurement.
{"formula": "Mg2Pb", "space_group": "Fm-3m", "property": "a calculation that gave no result", "of": "the cohesive energy, and the share of it that comes from correlation", "method": {"name": "AFQMC on cohesion, starting from the crystal as relaxed in r²SCAN", "program": "Our DFT code; VASP 6.6.1", "in_general": "Auxiliary-field quantum Monte Carlo (AFQMC), without a constraint, in a supercell of up to 168 electrons, carried to the infinite crystal by Hartree–Fock and the random-phase approximation (RPA). It leaves out vibrations and spin–orbit coupling. Our DFT code does the random walk, with harder atomic datasets than a ground state's, at their own cutoff. VASP gives Hartree–Fock and the RPA. Our own scripts choose the supercells, extrapolate in the basis and the k-mesh, and add the parts."}, "notes": ["Its times may leave out other runs that it had begun."], "structure": {"cell": {"a": 6.828}, "sites": [["Mg", "8c", 0.25, 0.25, 0.25], ["Pb", "4a", 0, 0, 0]], "relaxed_in": "r²SCAN", "starting_structure": "a measured one from the Crystallography Open Database"}, "notes_on_the_results": {"notes": ["Starting from PBEsol's orbitals, Hartree–Fock gives it next to no gap on one k-mesh, and this set-up takes the RPA on its orbitals only from a gap of 2 eV."]}, "run_times": {"this_calculation": ["Our DFT code, PBEsol ground state (3 atoms, 4×4×4 k-mesh): 1 s on 4 vCPUs (Intel Xeon)."]}}